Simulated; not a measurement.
{"formula": "BaLaCuTe2S", "space_group": "Cmcm", "property": "electronic permittivity and Born charges", "method": {"name": "HSE06 perturbation theory, with the ions held, on the structure from r²SCAN+rVV10", "program": "dft", "known_error": "In our tests of HSE06 on 19 crystals without moments, the electronic permittivity was typically 2% from the measured one, and at worst 35% too low."}, "notes": ["The indices and the reflectance, at normal incidence, hold well below the gap and above the vibrations, and the polarisability is by Clausius and Mossotti's relation. A single permittivity is a mean over directions, and the single index and the reflectance follow from the mean electronic permittivity. The principal indices are listed lowest first, and the birefringence is their spread.", "Tensors have x along a and y in the plane of a and b, and a Born tensor is that of the atom at its site's listed position, with a row for each direction of the field.", "The values leave out spin–orbit coupling.", "The remaining notes are on the crystal's structure and ground state.", "r²SCAN+rVV10 puts Cu's and Ag's filled d levels too high, so such a compound's gap is typically 0.6 to 1.1 eV too narrow, and can close.", "With spin–orbit coupling a gap in r²SCAN+rVV10 is usually too narrow, so it needn't be nearer the real one than the gap without."], "caution": "Some of these results are doubtful; see the notes after them.", "structure": {"cell": {"a": 4.382, "b": 14.683, "c": 10.999}, "sites": [["Ba", "4c", 0, 0.2811, 0.25], ["La", "4a", 0, 0, 0], ["Cu", "4c", 0, 0.5289, 0.25], ["Te", "8f", 0, 0.3527, 0.5702], ["S", "4c", 0, 0.9428, 0.25]], "relaxed_in": "r²SCAN+rVV10", "starting_structure": "a calculated one from the Open Quantum Materials Database"}, "values": {"electronic_permittivity": 7.18, "refractive_index": 2.68, "principal_refractive_indices": [2.641, 2.687, 2.708], "birefringence": 0.067, "reflectance_below_the_gap": 0.208, "electronic_polarisability_Å3_per_formula_unit": 28.4, "electronic_permittivity_tensor": [[7.33, 0, 0], [0, 6.97, 0], [0, 0, 7.22]], "born_charges_e": [{"site": "Ba", "mean": 2.87, "tensor": [[2.46, 0, 0], [0, 3.39, 0], [0, 0, 2.76]]}, {"site": "La", "mean": 3.89, "tensor": [[4.37, 0, 0], [0, 2.87, 0.69], [0, 0.5, 4.42]]}, {"site": "Cu", "mean": 0.63, "tensor": [[0.84, 0, 0], [0, 0.56, 0], [0, 0, 0.51]]}, {"site": "Te", "mean": -2.33, "tensor": [[-2.6, 0, 0], [0, -2.34, 0.28], [0, 0.56, -2.06]]}, {"site": "S", "mean": -2.73, "tensor": [[-2.46, 0, 0], [0, -2.15, 0], [0, 0, -3.57]]}]}, "ground_state": {"method": "r²SCAN+rVV10", "program": "dft", "energy_above_hull_meV_per_atom": 43, "magnetic_order": "none"}, "notes_on_the_results": {"notes": ["Those differ slightly, which adds to the error of any difference between the runs, and can by itself fail a check.", "The field's first k-mesh was too coarse, so HSE06's response is from a finer one.", "Where the gap without exact exchange is narrow or closed, as it is here, HSE06's electronic permittivity can be far off.", "The structure's stability wasn't tested in HSE06. In r²SCAN+rVV10 a vibration at Γ is imaginary, at 34i cm⁻¹."]}, "run_times": {"this_property": ["HSE06 single point (12 atoms, 24 k-points): 18 s on 16 vCPUs (AMD EPYC).", "HSE06 DFPT permittivity and Born charges with their ground state (12 atoms, 24 k-points): 20 min on 32 vCPUs (Intel Xeon).", "r²SCAN DFPT permittivity and Born charges with their ground state (12 atoms, 24 k-points): 83 s on 16 vCPUs (AMD EPYC).", "r²SCAN DFPT permittivity and Born charges with their ground state (12 atoms, 80 k-points, further k-points of its own for the field's response): 66 s on 16 vCPUs (AMD EPYC).", "HSE06 DFPT permittivity and Born charges with their ground state (12 atoms, 96 k-points, further k-points of its own for the field's response): 8.9 min on 32 vCPUs (Intel Xeon).", "Together these used 16 vCPU-hours."]}}